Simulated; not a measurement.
{"formula": "K2VO2F3", "space_group": "Pnma", "property": "band gap", "method": {"name": "HSE06, without phonons or spin–orbit coupling, but for the values that name the coupling", "program": "dft"}, "structure": {"cell": {"a": 7.301, "b": 5.643, "c": 11.335}, "sites": [["K", "4c", 0.0273, 0.25, 0.2147], ["K", "4c", 0.3128, 0.25, 0.9113], ["V", "4c", 0.2973, 0.25, 0.5713], ["O", "8d", 0.1758, 0.0226, 0.6137], ["F", "4a", 0, 0, 0], ["F", "4c", 0.2273, 0.25, 0.4105], ["F", "4c", 0.4677, 0.25, 0.6934]], "relaxed_in": "r²SCAN", "starting_structure": "a calculated one from the Materials Project"}, "values": {"band_gap_eV": 4.8, "gap_type": "direct", "valence_top_at": "Γ", "conduction_bottom_at": "Γ", "least_direct_gap_eV": 4.8, "band_gap_with_spin_orbit_eV": 4.8}, "ground_state": {"method": "r²SCAN", "program": "dft", "energy_above_hull_meV_per_atom": 0, "band_gap_eV": 3.41, "magnetic_order": "none"}, "notes_on_the_results": {"notes": ["Spin–orbit coupling doesn't change the gap in r²SCAN on this structure, and so is taken not to change HSE06's."], "on_the_method": {"known_error": "In our tests on 35 oxides of early transition metals to which it gave over 4 eV, HSE06's gap was always wider than the measured one, mostly an edge of absorption, by 1.0 eV on average."}}, "run_times": {"this_property": ["HSE06 single point with band energies (32 atoms, 18 k-points, bands at 7 k-points): 53 s on 16 vCPUs (AMD EPYC).", "r²SCAN+SOC single point with band energies (32 atoms, 24 k-points, with a search for the band edges over many further k-points): 34 s on 16 vCPUs (AMD EPYC).", "Together these used 23 vCPU-minutes.", "Of these, the runs added for a study of the band edges with spin–orbit coupling (methods run: r²SCAN+SOC) used 9.1 vCPU-minutes.", "A calculation may also rest on runs that weren't added for it."]}}